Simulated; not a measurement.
{"material": "amorphous Ge₁₇Ag₁₀Se₄₅S₂₈", "nominal_atomic_percent": {"Ag": 10.0, "Ge": 17.0, "S": 28.0, "Se": 45.0}, "how_its_cells_were_made": "The learned potential PET-MAD-S 1.6 cooled 6 melts of about 100 atoms (starting temperature 1100 to 1300 K) at 12 to 15 K/ps, under 1 GPa and with its pressure corrected to DFT's, to 45% of their starting temperature, and then to 300 K in a few ps. VASP, in r²SCAN+rVV10 without spin, then relaxed each glass's atoms and volume at 0 K. The melts were cooled under a load, which was chosen to bring six trial glasses near their measured densities. So fast a quench leaves more disorder than a real glass has, and the composition may really crystallise or unmix.", "cells": 6, "density": {"method": "The volume that VASP's r²SCAN+rVV10 gave after the learned potential's quench.", "known_error": "It was about 4% under the measured density in 32 chalcogenide glasses and films.", "g_per_cm3": 4.21}, "thermal_conductivity": {"method": "Calculated by the harmonic theory of Allen and Feldman, in r²SCAN+rVV10 without spin, by our plane-wave PAW DFT code. That relaxed each cell's atoms again at its volume, to 0.003 eV/Å, and found its force constants by perturbation theory, at 420 eV and Γ. They were interpolated to 4×4×4 wavevectors, with the long-ranged forces of the Born charges. Those forces are left out in cells 1, 2, 3 and 6, where the filled and empty levels at that k-point, which may be a defect's, lie within 0.5 eV, and the levels there are smeared by 0.05 eV. A mode's diffusivity sums its couplings to the others by the heat flux, and we gave that sum's delta function a Gaussian's standard deviation of 0.43 to 0.47 meV, which is four spacings of the lower half of the modes. The modes have Bose–Einstein statistics, and the structure is frozen at every temperature. Anharmonicity, the long free paths of sound waves, any electrons' heat and a film's interfaces are left out.", "known_error": "It usually reads low, and it failed its check on changes. For about 35 chalcogenide glasses and films at room temperature, it gave a median of about 0.75 of the measured value, and 0.6 to 1.15 for eight in ten. Most bulk selenides read about 0.7, as did Ge₂Sb₂Te₅, the best-measured film, while one laboratory's films and two Te-rich glasses mostly read high. It followed the changes among bulk Ge–Ga–Se glasses, but among like tellurides it did worse than assuming none. Other temperatures are unchecked, and many such glasses soften or crystallise below 600 K.", "numerical_tests": "In tests on about ten chalcogenide cells, another k-point moved the value at 300 K by up to 4%, and the recommended 500 eV by about 1% at most. Leaving out the Born charges' forces lowered it by 2 to 6%. VASP's force constants, with our own sum, gave 7% more in one cell. Twice the atoms moved GeSe₂'s by −1 ± 3%.", "cautions": ["Some of these results are doubtful; see the notes after them."], "at_300_k_w_per_m_k": 0.156, "its_standard_error_over_the_cells": 0.004, "by_cell_at_300_k_w_per_m_k": {"1": 0.174, "2": 0.155, "3": 0.147, "4": 0.159, "5": 0.155, "6": 0.148}, "thermal_diffusivity_at_300_k_mm2_per_s": 0.108, "by_temperature_w_per_m_k": {"100 K": 0.141, "150 K": 0.15, "200 K": 0.153, "250 K": 0.155, "300 K": 0.156, "400 K": 0.157, "500 K": 0.158, "600 K": 0.158}, "notes_on_the_results": {"cautions": ["In cell 1, some interpolated modes away from Γ are imaginary, and are left out."]}}, "minimum_thermal_conductivity": {"method": "Cahill and Pohl's formula, for comparison, with the speeds of sound from Voigt's averages of VASP's r²SCAN+rVV10 elastic constants. For those a learned potential proposed how the ions follow a strain.", "known_error": "It reads high. For about 35 chalcogenides, the value at 300 K was a median 1.3 times the measured one, and 1.1 to 2.1 for eight in ten. Such cells' Young's moduli average about 14% under the measured ones, so the speeds are probably a little low.", "longitudinal_and_transverse_speeds_km_per_s": [2.51, 1.3], "at_300_k_w_per_m_k": 0.31, "at_high_temperature_w_per_m_k": 0.32}, "thermodynamics": {"method": "Our harmonic sums over the same r²SCAN+rVV10 modes of our DFT code, at constant volume.", "known_error": "They weren't checked against measurements. They leave out anharmonicity, expansion, the glass transition and the configurational entropy.", "heat_capacity_j_per_g_k": {"100 K": 0.238, "150 K": 0.289, "200 K": 0.317, "250 K": 0.333, "300 K": 0.343, "400 K": 0.353, "500 K": 0.359, "600 K": 0.362}, "vibrational_entropy_at_300_k_j_per_k_and_mole_of_atoms": 38.9, "zero_point_energy_mev_per_atom": 30.9}, "vibrations": {"method": "Our sums over the same harmonic r²SCAN+rVV10 modes and Allen–Feldman diffusivities of our DFT code, with the cells pooled. A participation ratio is 1 where all atoms share a mode's energy equally.", "known_error": "They weren't checked against measurements. In four cells of various glasses, VASP's wavenumbers agreed within about 5 cm⁻¹ (root mean square). So small a cell describes the lowest band poorly, and overstates a localised mode's participation ratio.", "columns": ["per cent of the modes", "their mean diffusivity in mm²/s", "per cent of the conductivity at 300 K", "their mean participation ratio at Γ", "per cent of the infrared intensity at Γ, by the Born charges of cells 4 and 5"], "by_wavenumber_per_cm": {"0 to 50": [15.6, 0.277, 42.8, 0.32, 1.4], "50 to 100": [22.2, 0.162, 35.5, 0.4, 3.8], "100 to 150": [16.5, 0.086, 13.7, 0.31, 7.0], "150 to 200": [11.1, 0.04, 4.1, 0.16, 8.3], "200 to 250": [9.9, 0.015, 1.4, 0.09, 12.5], "250 to 300": [9.2, 0.016, 1.3, 0.09, 16.8], "300 to 350": [4.9, 0.011, 0.4, 0.05, 15.0], "350 to 400": [7.1, 0.012, 0.6, 0.05, 29.9], "400 to 450": [2.6, 0.004, 0.1, 0.04, 4.8], "450 to 500": [0.8, 0.001, 0.0, 0.02, 0.6], "500 to 550": [0.1, 0.0, 0.0, 0.02, 0.0]}}, "run_times": ["r²SCAN+rVV10 relaxation, perturbation theory and Allen–Feldman sums in our DFT code, 4 runs (100 atoms): 2,221 to 2,825 s each on 16 vCPUs (AMD EPYC).", "r²SCAN+rVV10 relaxation, perturbation theory with a field and Allen–Feldman sums in our DFT code, 2 runs (100 atoms): 2,688 to 2,987 s each on 16 vCPUs (AMD EPYC)."]}